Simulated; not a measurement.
{"formula": "MnRu", "space_group": "Pm-3m", "property": "magnetic ground state among collinear orders", "method": {"name": "r²SCAN", "program": "dft", "known_error": "On metals of V to Ni other than oxides and halides in our tests, it told rightly whether a magnet has a net moment or is an antiferromagnet in 82 of 96, made strong magnets' net moments 14% too large on average, and gave moments to 13 of 22 that have no magnetic order. Its competing phases and elements may have used any of our builds. Put on one zero, their energies agreed within 0.13 meV per atom in nine of ten, but about one magnetic run in fifty ended in another state."}, "notes": ["The moments are spins alone, and a site's is that within a sphere whose radius is about 0.4 of its atom's shortest bond.", "The polarisation is averaged over about 0.1 eV.", "Moments that are too large can reverse the polarisation's sign, as they do in iron.", "In our tests r²SCAN made most magnetic metals' net moments too large, a few by over half. A weak moment can be several times too large, and even a large one may not be real.", "r²SCAN's large moments on Mn made several metals' volumes over 5% too large in our tests."], "caution": "Some of these results are doubtful; see the notes after them.", "structure": {"cell": {"a": 2.994}, "sites": [["Mn", "1a", 0, 0, 0], ["Ru", "1b", 0.5, 0.5, 0.5]], "relaxed_in": "r²SCAN", "starting_structure": "a calculated one from the Alexandria database"}, "values": {"magnetic_order": "ferromagnetic", "kind_of_order_is_decided_in_this_method": true, "net_moment_μB_per_formula_unit": 3.14, "magnetisation_T": 1.37, "site_moments_μB": {"Mn": 3.41, "Ru": -0.26}, "spin_polarisation_at_fermi_level_percent": 62, "list_of_orders": [{"order": "parallel spins", "energy_meV_per_magnetic_atom": 0}, {"order": "spins opposed in 2/3 of the Mn–Mn pairs at 2.99 Å and 2/3 at 4.23 Å", "energy_meV_per_magnetic_atom": 42}, {"order": "spins opposed in 1/3 of the Mn–Mn pairs at 2.99 Å and half at 4.23 Å", "energy_meV_per_magnetic_atom": 83}, {"order": "spins opposed in 1/6 of the Mn–Mn pairs at 2.99 Å and 1/3 at 4.23 Å", "energy_meV_per_magnetic_atom": 92}, {"order": "spins opposed in all of the Mn–Mn pairs at 2.99 Å and none at 4.23 Å", "energy_meV_per_magnetic_atom": 291}]}, "ground_state": {"method": "r²SCAN", "program": "dft", "energy_above_hull_meV_per_atom": 0}, "notes_on_the_results": {"notes": ["By their coarse meshes of k-points, the list's energies can be several meV off.", "The crystal's relaxation moved far from the starting structure.", "The crystal's relaxation began in space group Pmma with 4 atoms in the primitive cell, and ended within 0.03 Å of the higher symmetry of space group Pm-3m.", "The opposed moments on Ru are too small to count in the order's name, and over 0.5 μB they would make it ferrimagnetic.", "This is the lowest state found from 15 collinear starts. The list's distances and energies, per Mn, are from rougher runs with fewer k-points, on the structure relaxed from parallel spins. With the two compared states relaxed and with the full k-points, the best other state lies 23 meV per Mn higher. The list leaves out further states, from +143 up.", "The best other state, which lay at +42 meV per Mn in the rougher runs, has relaxed into a structure that differs from the ground state's by a strain of up to 5.3% and shifts of up to 0.14 Å. A start with parallel spins that is relaxed from there reaches no clearly lower form."]}}